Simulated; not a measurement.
{"formula": "Ba2SrTi3O9", "space_group": "Cmm2", "property": "Seebeck coefficient against doping and temperature", "of": {"carriers": "holes"}, "method": {"name": "Boltzmann equation at a constant relaxation time, on r²SCAN's bands with spin–orbit coupling", "program": "The DFT code and BoltzTraP2 26.3.1", "known_error": "In our only tests with gaps over 1 eV in r²SCAN, on three oxides and TiCoSb, whose gaps reach 2.2 eV, it fell short of all 14 measured coefficients, typically by a third. Our checks add no k-points between the lines that a note describes, so a value can occasionally be off by several times what they show, above all where many bands cross near an edge, as in a supercell."}, "notes": ["Each mass is that of one parabolic band with as many holes and the same conductivity or Seebeck coefficient.", "While one sign of carrier conducts, the coefficient depends on how the relaxation time changes with energy, and not on its length. The second set of values has scattering in proportion to the density of states, which in doped crystals missed measurements by more, nearly always falling short, and sometimes had the wrong sign.", "Doping only moves the Fermi level in the static crystal's bands, which is crude at 10²¹ per cm³. Phonon drag and polarons are left out, and whether the crystal can be so doped or so heated isn't calculated.", "The remaining notes are on the crystal's structure and ground state.", "The gap in r²SCAN is typically 20 to 30% too narrow, by our tests."], "caution": "Some of these results are doubtful; see the notes after them.", "structure": {"cell": {"a": 5.593, "b": 16.755, "c": 4.038}, "sites": [["Ba", "4e", 0, 0.333, 0], ["Sr", "2a", 0, 0, 0.0118], ["Ti", "2b", 0, 0.5, 0.5161], ["Ti", "4e", 0, 0.1647, 0.5159], ["O", "2b", 0, 0.5, 0.971], ["O", "4c", 0.25, 0.25, 0.4844], ["O", "4e", 0, 0.1629, 0.9717], ["O", "8f", 0.2469, 0.0817, 0.4788]], "relaxed_in": "r²SCAN", "starting_structure": "a calculated one from the Materials Project"}, "values": {"net_doping_per_cm3": [1e+18, 1e+19, 1e+20, 1e+21], "seebeck_coefficient_microvolt_per_K": {"300 K": [636, 438, 246, 77], "600 K": [720, 522, 325, 143], "900 K": [776, 578, 381, 194]}, "seebeck_coefficient_with_scattering_by_density_of_states_microvolt_per_K": {"300 K": [584, 388, 203, 64], "600 K": [678, 480, 284, 99], "900 K": [722, 523, 326, 134]}, "seebeck_coefficient_by_axis_microvolt_per_K": {"a": {"300 K": [637, 440, 247, 77], "600 K": [717, 518, 321, 135], "900 K": [765, 567, 370, 180]}, "b": {"300 K": [636, 439, 246, 76], "600 K": [715, 516, 319, 132], "900 K": [762, 563, 366, 176]}, "c": {"300 K": [566, 368, 178, 347], "600 K": [982, 785, 594, 400], "900 K": [989, 791, 591, 371]}}, "conductivity_over_relaxation_time_1e18_per_ohm_m_s": {"300 K": [0.018, 0.18, 1.8, 16], "600 K": [0.016, 0.16, 1.6, 15], "900 K": [0.015, 0.15, 1.5, 14]}, "conductivity_over_relaxation_time_by_axis_1e18_per_ohm_m_s": {"a": {"300 K": [0.027, 0.27, 2.7, 24], "600 K": [0.024, 0.24, 2.4, 22], "900 K": [0.021, 0.21, 2.1, 19]}, "b": {"300 K": [0.027, 0.27, 2.7, 24], "600 K": [0.024, 0.24, 2.4, 22], "900 K": [0.021, 0.21, 2.1, 19]}, "c": {"300 K": [0.00046, 0.0046, 0.038, 0.17], "600 K": [0.00087, 0.0088, 0.091, 1.6], "900 K": [0.0025, 0.025, 0.26, 3.6]}}, "fermi_level_below_the_valence_band_top_eV": {"300 K": [-0.13, -0.07, 0.0, 0.11], "600 K": [-0.31, -0.19, -0.07, 0.09], "900 K": [-0.51, -0.34, -0.15, 0.05]}, "conductivity_mass_in_electron_masses": {"300 K": [1.5, 1.5, 1.6, 1.7], "600 K": [1.7, 1.7, 1.7, 1.9], "900 K": [1.9, 1.9, 1.9, 2.0]}, "seebeck_mass_in_electron_masses": {"300 K": [3.0, 3.0, 3.0, 2.7], "600 K": [2.9, 2.9, 2.9, 2.8], "900 K": [3.0, 3.0, 3.0, 3.0]}, "highest_power_factor_over_relaxation_time_1e10_W_per_m_K2_s": {"300 K": 13, "600 K": 31, "900 K": 53}, "doping_at_that_power_factor_per_cm3": {"300 K": 3e+20, "600 K": 9e+20, "900 K": 1e+21}, "seebeck_coefficient_at_that_power_factor_microvolt_per_K": {"300 K": 154, "600 K": 148, "900 K": 194}, "gap_of_these_bands_eV": 2.24}, "ground_state": {"method": "r²SCAN", "program": "dft", "energy_above_hull_meV_per_atom": 6, "magnetic_order": "none"}, "notes_on_the_results": {"notes": ["The bands have a gap of 2.24 eV, against a gap of 2.24 eV without spin–orbit coupling.", "Within 0.3 eV of their top, the valence bands have maxima at the zone-boundary point k = (0, 1, 0.5) (one valley), at a point near k = (0.32, 0.01, 0.5) (2 valleys, 0.21 eV lower) and at the zone-boundary point k = (0, 1, 0.5) (one valley, shared by 2 bands, 0.21 eV lower). Here k is in the reciprocal axes of the conventional cell. Valleys with a barrier of under 15 meV between them count as one. Where two bands cross, the interpolation can make the crossing look like a valley.", "The sums count the calculated bands' states within 1.2 eV of the band edges, with BoltzTraP2's limit on the Fermi function's argument (fd._FD_XMAX) set to 60. For the second set, our script finds the mean squared velocity at each energy in bins of 0.005 meV, on up to eight randomly shifted k-meshes.", "BoltzTraP2 interpolated the bands from 682 k-points that symmetry leaves distinct, and misses further points near the edges by about 1 meV. The crystal's lattice planes lie up to 8.4 Å apart, so each k-point near a band edge was put on a line of 16 across the zone, at right angles to those planes. As a check, the sums were repeated with lines of half as many, and with a Fourier series that is smoother from one line to the next, each time with other random shifts. That changes the given tables of Seebeck coefficients and conductivities by 3% or less, with a coefficient's size taken as at least 86 μV/K and at most 500.", "The values without an axis are for grains of all orientations side by side. It can conduct under 5% as well along c as it does at best, so the coefficient there is of little use.", "The highest power factor is sought among the dopings of 10¹⁷ to 10²¹ per cm³ that give the coefficient the carriers' own sign, and leave the Fermi level within 0.5 eV of the gap. At 900 K it is still rising at one of those limits."]}, "run_times": {"this_property": ["r²SCAN+SOC single point with band energies, 3 runs (15 atoms, 48 k-points): from 24 s (bands at 56 k-points) to 59 s (bands at 178 k-points) on 16 vCPUs (AMD EPYC), summing to 1.9 min.", "r²SCAN+SOC single point with band energies, 2 runs (15 atoms, 48 k-points, bands at 223 k-points): 3.1 to 3.8 min each on 16 vCPUs (Intel Xeon).", "BoltzTraP2, band interpolation and Boltzmann transport, 3 runs (15 atoms, 30 bands): from 31 s (682 irreducible k-points) to 33 s (455 irreducible k-points) on 4 vCPUs (Intel Xeon), summing to 96 s.", "BoltzTraP2, band interpolation and search for valleys (15 atoms, 30 bands, 242 irreducible k-points): 4 s on 4 vCPUs (AMD EPYC).", "Together these used 2.4 vCPU-hours."]}}